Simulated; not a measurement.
{"formula": "YPO4", "space_group": "I4_1/amd", "property": "the optical frequencies, with the atoms that move in each", "method": {"name": "lattice dynamics at Γ, starting from the crystal as relaxed in vdW-DF2", "program": "VASP 6.6.1", "run_in": "vdW-DF2", "as_run": ["VASP calculated the vibrations at Γ from displacements in vdW-DF2, for the relaxed crystal."], "in_general": "The harmonic frequencies at the zone centre of the primitive cell are calculated in the ground state's own method and magnetic order, for a metal or an insulator. They leave out the longitudinal shift, anharmonicity and the rest of the zone, so they can't show that a crystal is stable. Against 15 or more crystals' measurements, r²SCAN's and HSE06's highest frequency was typically 2 or 3% off, more if soft. Our DFT code gives the force constants, or VASP the forces on displaced atoms, from which our own scripts take them. The scripts impose the crystal's symmetry and the acoustic sum rule, and find the modes."}, "notes": ["VASP calculated the vibrations at Γ from displacements in vdW-DF2, for the relaxed crystal."], "values": {"lowest_optical_vibration_at_Γ_in_cm⁻¹": 118, "highest_vibration_at_Γ_without_the_longitudinal_shift_in_cm⁻¹": 961}, "structure": {"origin_choice": 2, "cell": {"a": 7.013, "c": 6.165}, "sites": [["Y", "4a", 0, 0.75, 0.125], ["P", "4b", 0, 0.25, 0.375], ["O", "16h", 0, 0.0759, 0.2158]], "relaxed_in": "vdW-DF2", "starting_structure": "a measured one from the Crystallography Open Database"}, "notes_on_the_results": {"notes": ["Optical vibrations at Γ in cm⁻¹, each with the element that has the largest share of its kinetic energy: 118 (100% O), 149 (×2, 48% O), 173 (86% Y), 194 (×2, 53% Y), 208 (×2, 49% Y), 222 (100% O), 276 (49% Y), 278 (×2, 68% O), 295 (62% O), 309 (100% O), 316 (×2, 95% O), 394 (100% O), 457 (100% O), 487 (×2, 72% O), 522 (100% O), 544 (×2, 79% O), 602 (65% O), 624 (70% O), 895 (×2, 58% O), 901 (100% O), 914 (100% O), 927 (×2, 58% O), 960 (60% O), 961 (54% O). In a polar crystal these are the transverse frequencies.", "Each element's frequency in cm⁻¹, if one of its atoms moved in every primitive cell, all in step, with the other atoms held, as a root mean square over sites and directions: Y 193, P 676 and O 548. The root mean square of all the frequencies at Γ, with the three acoustic ones as zero, is 532 cm⁻¹."]}, "run_times": {"this_calculation": ["VASP, vdW-DF2 forces in one displaced cell for Γ phonons, 12 runs (12 atoms, 4×4×4 k-mesh): 55 s to 6.0 min each on 16 vCPUs, summing to 29 min."]}}